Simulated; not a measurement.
{"series": "Scattering at the faces of Ru (hcp), with a thin quenched layer of RuO2", "what_changes": "the face", "about": "These values are gathered from the members' own records, and the series may have further members that aren't given here. A pair of members is compared in the methods that have both. The methods disagree on it if two put it in opposite orders, each by more than any stated margin, and it's otherwise too close to tell if one is within that margin. Signs are counted likewise. A percentage is null where the mean size is within the margin. Agreement between methods doesn't show that they're right.", "quantities": [{"quantity": "drift_lost", "methods_and_checks": ["Plane-wave PAW DFT in the DFT code gave the probabilities with which the face reflects each Bloch state at the Fermi level of a half-infinite crystal into each other one. Boltzmann's equation then gave what that costs a current along the face, with the crystal's own band velocities and one mean free path for all states. Nothing is fitted. Structures were relaxed in r²SCAN (with rVV10 under a sheet), in cells about 1 nm wide, but for steps and ordered layers. A learned potential first relaxed any defects and roughness, and annealed or melted any cover that was laid at random, which may have ordered. All methods share those structures. Faces and their endings were chosen by their geometry, and not by their energies. drift_lost is 0 for a face that keeps every electron's velocity along it, and 1 for a diffuse one, and it passes 1 where electrons are turned back. One minus it is the specularity that gives a thick film the same resistivity under Fuchs' boundary condition on this crystal's own Fermi surface. That isn't the one that the free-electron formula would fit, nor the share that keeps its wavevector. The added resistivity times the thickness is for one such face on a film that is much thicker than the mean free path, and doesn't depend on that path. Both are means over the current's directions in the face, unless one is named. A point defect's cross-section is the rise in drift_lost over the flat bare face's, times the area for each defect. The atoms are frozen. Left out are roughness on scales beyond the cell, any conduction by surface states or by a covering layer itself, collisions while an electron lingers at the face, and a thin film's own quantised bands. This method missed its lab check. The main method differed from 14 measured rises in resistivity of thin single-crystal films, of 6 elemental metals, by a factor of 1.8 on average (all too low), with a guessed roughness or cover and the other face diffuse. In the one magnet it was over fourfold too low. It differed from 12 measured effects of covering or roughening a face by a factor of 2.0 on average, and on differences between one metal's covers did hardly better than predicting none. Nearly all of those measurements are from one laboratory. No compound has a firm check. Earlier calculations of scattering at faces missed too. For adsorbates in eight small cells, a cutoff of 570 eV, a thicker slab and a denser self-consistent mesh each moved drift_lost by at most 1.5%, four times the summed k-points by at most 3% (but one bare face's by 7%), and a deeper and finer relaxation by at most 6%. Cells 1.5 times as wide moved it by at most 3% for four rough faces and by +13% for an oxidised one, and raised four lone adsorbates' cross-sections by 0 to 23%. A smearing of 0.2 eV can itself change a face's reflections. Quantum wave packets, in tight-binding models fitted to DFT, were run on wide unrelaxed films 4 to 10 nm thick, with a lifetime of 15 fs. Their rise over the bulk's resistivity was the following multiple of this model's for the same finite film: 1.07 to 1.4 for rough Cu(111) and Cu(100), 1.4 to 1.6 for rough Rh(111), 1.6 to 2.4 for rough Mo(100), 0.8 to 0.9 for flat Cu(111), 1.2 to 1.3 for flat Rh(111), and 1.6 to 1.9 for flat Mo(100). On flat Cu(100) they gave a rise of 2 to 4%, where this model gives under 0.5%."], "members": [{"member": "Ru(0001)", "r²SCAN": 0.694, "PBEsol": 0.711, "LAK": 0.681}, {"member": "Ru(10-10), ending in Ru that lies 0.78 Å above the next layer", "note": "Its two samples' drift_lost differs by 0.07.", "r²SCAN": 0.785, "PBEsol": 0.78, "LAK": 0.789}, {"member": "Ru(10-11), ending in Ru that lies 0.34 Å above the next layer", "note": "Its two samples' drift_lost differs by 0.06.", "r²SCAN": 0.864, "PBEsol": 0.869, "LAK": 0.865}, {"member": "Ru(11-20)", "r²SCAN": 0.771, "PBEsol": 0.764, "LAK": 0.773}], "agreement": {"margin": 0.02, "all methods": {"on_each_member's_sign": {"agree": 4, "disagree": 0}, "on_each_pair's_order": {"agree": 5, "disagree": 0, "too_close_to_tell": 1}}, "PBEsol against r²SCAN": {"on_each_member's_sign": {"agree": 4, "disagree": 0}, "on_each_pair's_order": {"agree": 5, "disagree": 0, "too_close_to_tell": 1}, "mean_difference": 0.0025, "mean_absolute_difference_as_percent_of_the_mean_size": 1.1, "mean_absolute_difference_in_changes_between_members_as_percent_of_their_mean_size": 15.6}, "LAK against r²SCAN": {"on_each_member's_sign": {"agree": 4, "disagree": 0}, "on_each_pair's_order": {"agree": 5, "disagree": 0, "too_close_to_tell": 1}, "mean_difference": -0.0015, "mean_absolute_difference_as_percent_of_the_mean_size": 0.6, "mean_absolute_difference_in_changes_between_members_as_percent_of_their_mean_size": 9.9}}}, {"quantity": "one face's added resistivity times the film's thickness, in µΩ cm nm", "methods_and_checks": ["Plane-wave PAW DFT in the DFT code gave the probabilities with which the face reflects each Bloch state at the Fermi level of a half-infinite crystal into each other one. Boltzmann's equation then gave what that costs a current along the face, with the crystal's own band velocities and one mean free path for all states. Nothing is fitted. Structures were relaxed in r²SCAN (with rVV10 under a sheet), in cells about 1 nm wide, but for steps and ordered layers. A learned potential first relaxed any defects and roughness, and annealed or melted any cover that was laid at random, which may have ordered. All methods share those structures. Faces and their endings were chosen by their geometry, and not by their energies. drift_lost is 0 for a face that keeps every electron's velocity along it, and 1 for a diffuse one, and it passes 1 where electrons are turned back. One minus it is the specularity that gives a thick film the same resistivity under Fuchs' boundary condition on this crystal's own Fermi surface. That isn't the one that the free-electron formula would fit, nor the share that keeps its wavevector. The added resistivity times the thickness is for one such face on a film that is much thicker than the mean free path, and doesn't depend on that path. Both are means over the current's directions in the face, unless one is named. A point defect's cross-section is the rise in drift_lost over the flat bare face's, times the area for each defect. The atoms are frozen. Left out are roughness on scales beyond the cell, any conduction by surface states or by a covering layer itself, collisions while an electron lingers at the face, and a thin film's own quantised bands. This method missed its lab check. The main method differed from 14 measured rises in resistivity of thin single-crystal films, of 6 elemental metals, by a factor of 1.8 on average (all too low), with a guessed roughness or cover and the other face diffuse. In the one magnet it was over fourfold too low. It differed from 12 measured effects of covering or roughening a face by a factor of 2.0 on average, and on differences between one metal's covers did hardly better than predicting none. Nearly all of those measurements are from one laboratory. No compound has a firm check. Earlier calculations of scattering at faces missed too. For adsorbates in eight small cells, a cutoff of 570 eV, a thicker slab and a denser self-consistent mesh each moved drift_lost by at most 1.5%, four times the summed k-points by at most 3% (but one bare face's by 7%), and a deeper and finer relaxation by at most 6%. Cells 1.5 times as wide moved it by at most 3% for four rough faces and by +13% for an oxidised one, and raised four lone adsorbates' cross-sections by 0 to 23%. A smearing of 0.2 eV can itself change a face's reflections. Quantum wave packets, in tight-binding models fitted to DFT, were run on wide unrelaxed films 4 to 10 nm thick, with a lifetime of 15 fs. Their rise over the bulk's resistivity was the following multiple of this model's for the same finite film: 1.07 to 1.4 for rough Cu(111) and Cu(100), 1.4 to 1.6 for rough Rh(111), 1.6 to 2.4 for rough Mo(100), 0.8 to 0.9 for flat Cu(111), 1.2 to 1.3 for flat Rh(111), and 1.6 to 1.9 for flat Mo(100). On flat Cu(100) they gave a rise of 2 to 4%, where this model gives under 0.5%."], "members": [{"member": "Ru(0001)", "r²SCAN": 4.96, "PBEsol": 5.11, "LAK": 4.88}, {"member": "Ru(10-10), ending in Ru that lies 0.78 Å above the next layer", "note": "Its two samples' drift_lost differs by 0.07.", "r²SCAN": 5.31, "PBEsol": 5.29, "LAK": 5.33}, {"member": "Ru(10-11), ending in Ru that lies 0.34 Å above the next layer", "note": "Its two samples' drift_lost differs by 0.06.", "r²SCAN": 7.79, "PBEsol": 7.87, "LAK": 7.78}, {"member": "Ru(11-20)", "r²SCAN": 5.94, "PBEsol": 5.91, "LAK": 5.94}], "agreement": {"margin": 0.3, "all methods": {"on_each_member's_sign": {"agree": 4, "disagree": 0}, "on_each_pair's_order": {"agree": 5, "disagree": 0, "too_close_to_tell": 1}}, "PBEsol against r²SCAN": {"on_each_member's_sign": {"agree": 4, "disagree": 0}, "on_each_pair's_order": {"agree": 5, "disagree": 0, "too_close_to_tell": 1}, "mean_difference": 0.045, "mean_absolute_difference_as_percent_of_the_mean_size": 1.2, "mean_absolute_difference_in_changes_between_members_as_percent_of_their_mean_size": 7.0}, "LAK against r²SCAN": {"on_each_member's_sign": {"agree": 4, "disagree": 0}, "on_each_pair's_order": {"agree": 6, "disagree": 0}, "mean_difference": -0.0175, "mean_absolute_difference_as_percent_of_the_mean_size": 0.5, "mean_absolute_difference_in_changes_between_members_as_percent_of_their_mean_size": 3.4}}}]}